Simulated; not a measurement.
{"title": "Surface group's replacement, on hydroxylated anatase TiO₂(001), with 4.7 terminal OH per nm²: aniline replaces a surface OH with NHPh, releasing H₂O", "sort": "surface group's replacement", "process": "Steps of this sort occur in a surface's treatment before or during atomic layer deposition. These molecules and this surface are one of many combinations that were calculated for comparison, and need not be a working process.", "equation": "OH* + aniline → NHPh* + H₂O", "notation": "A star marks what is bound to the surface.", "surface": "hydroxylated anatase TiO₂(001), with 4.7 terminal OH per nm²", "molecules": ["aniline", "H₂O, water"], "series": [{"series": "on several surfaces: aniline replaces a surface OH with NHPh, releasing H₂O", "what_changes": "the surface", "here": "hydroxylated anatase TiO₂(001), with 4.7 terminal OH per nm²"}, {"series": "on hydroxylated anatase TiO₂(001), with 4.7 terminal OH per nm²: HY replaces a surface OH with Y, releasing H₂O", "what_changes": "the molecule HY", "here": "aniline"}], "method": {"slab": "The slab was cut from the bulk crystal, with 4 trilayers, of which the lowest 2 are held. Split water has opened every third row of its Ti–O–Ti bridges, at places that were sought with the learned potential PET-MAD and ranked in r²SCAN+rVV10. Its back has the same ending, which is held too. The cell has r²SCAN+rVV10's own lattice constants. The spacing of the opened rows is this cell's, and the slab leaves out the real clean face's reconstruction. One OH in six gives no hydrogen bond. For this record DFT relaxed all but the 63 held atoms of the slab's 126 (Ti₃₆H₁₂O₇₈), in a periodic cell of 11.33 by 11.33 Å at 90° (1.28 nm²) that is 30 Å high.", "dft": "Plane-wave PAW DFT in our DFT code, with a cutoff of 540 eV (around which the plane waves fade out), a 2×2 mesh of k-points shifted from Γ by 0.5 and 0.5 of a step, Gaussian smearing of 0.01 eV and a dipole correction. Each gas is one molecule in a box, at the same cutoff. Structures were converged on r²SCAN+rVV10's own forces, to 0.03 eV/Å unless a doubt says otherwise, by our optimiser, in which a learned potential only chooses the next point. Each energy is then a single point with a search for lower electronic states, magnetic ones included. The values in HSE06-D3(BJ), rev-vdW-DF2 and RPBE are such single points on r²SCAN+rVV10's structures, and not those methods' own minima or saddles. RPBE has no dispersion term, so can put a state that dispersion binds, as it does a large adsorbed molecule, far too high.", "search": "Paths were searched with the potential PET-MAD (PET-MAD-S 1.6, learned from r²SCAN without spin), with D3(BJ) added. From 4 choices of reacting atoms it relaxed 224 poses with the bonds half made, tried to climb from 32 of them to saddles, and drove the bonds from 20 other starts, and found 45 paths, repeats included. The choices were of these sorts: in place of an OH bonded to one Ti, with the molecule's hydrogen going straight to the OH; in place of an OH bonded to one Ti, with the molecule's proton passed on by an OH bonded to one Ti. A second learned potential made 179 further searches for saddles and relaxed 200 poses of the adsorbed gas. The path that is given began as the second potential's proposal. 6 of the lowest paths were then tried in DFT. The record gives one that runs downhill from the gas if there is one, and otherwise the lowest, preferring those without side reactions. Each saddle has a negative curvature in DFT, and was followed down on both sides. A lower path, or another reaction altogether, may exist. Any barrier between the gas and the path's start wasn't searched for in DFT.", "zero_point_terms": "They are harmonic, from the vibrations of 11 atoms at and around the reacting bonds, with all the others held. Each is for r²SCAN+rVV10's own states, and needn't suit a method whose value is between others. None is given for a value whose free molecule isn't wholly among those atoms.", "warnings": "The optimiser's points go through the program's interface for dynamics, which can warn of a trajectory's energy whenever the search jumps to an unrelated structure. A real change of electronic state at a given structure shows against its single point, and is then listed as a doubt."}, "known_errors": ["This sort of step hasn't been checked against measurements. Where 17 of our saddles' energies from the gas were set against experiments, mostly for small molecules on silicon and metals, r²SCAN+rVV10 was off by 0.38 eV on average (70% of their mean size), and too low in 16. On the same structures the error was 0.30 eV (55%) in rev-vdW-DF2, 0.28 eV (51%) in RPBE.", "In 97 random steps of this kind, searched with one potential, a second search with twice the tries found a path more than 0.1 eV lower, or one with no barrier, in 16, where barriers averaged 0.9 eV. Three slower ones hadn't ended, and neither search can find a mechanism that wasn't among its routes.", "On our structures, mostly of non-metals, VASP's single points repeated 133 of r²SCAN+rVV10's barriers to 0.008 eV on average (1% of their mean size), and 159 reaction energies to 0.012 eV (1%). A finer k-mesh moved such values by under 0.01 eV on average (under 1%), and by 0.17 eV at most.", "Energies are electronic ones, extrapolated to no smearing, with no zero-point, thermal or entropy terms and no spin–orbit coupling. They hold for this slab and coverage, and the slab's size wasn't varied for this case."], "doubts": ["Some of these results are doubtful; see the notes after them."], "reacting_bonds": {"site_and_mechanism": "in place of an OH bonded to one Ti, with the molecule's hydrogen going straight to the OH", "bonds_to_form": ["H134–O119", "Ti108–N127"], "bonds_to_break": ["N127–H134"], "bonds_free_to_break_or_stay": ["Ti108–O119"]}, "outcome": "One saddle was found on the path. The path's largest rise is from the adsorbed complex to the products apart.", "values": [{"quantity": "barrier", "definition": "The energy of the saddle less that of the adsorbed complex. The path itself starts 0.23 eV above the latter, and no barrier between those two was calculated.", "eV": {"r²SCAN+rVV10": 1.13, "HSE06-D3(BJ)": 1.3, "rev-vdW-DF2": 1.14, "RPBE": 1.2}, "agreement": "The slab's 3 methods with dispersion span 0.17 eV, or 15% of r²SCAN+rVV10's value.", "zero_point_term_to_add_eV": {"r²SCAN+rVV10": -0.13}}, {"quantity": "saddle's energy from the gas", "definition": "The energy of the saddle less that of the reactants apart. It's negative where the saddle lies below the gas's level.", "eV": {"r²SCAN+rVV10": 0.05, "HSE06-D3(BJ)": 0.11, "rev-vdW-DF2": 0.26, "RPBE": 1.39}, "agreement": "The slab's 3 methods with dispersion agree on the sign, and span 0.21 eV. RPBE, without dispersion, has the same sign as r²SCAN+rVV10."}, {"quantity": "reverse barrier", "definition": "The energy of the saddle less that of the path's end.", "eV": {"r²SCAN+rVV10": 0.09, "HSE06-D3(BJ)": 0.08, "rev-vdW-DF2": 0.08, "RPBE": 0.09}, "agreement": "The slab's 3 methods with dispersion span 0.01 eV.", "zero_point_term_to_add_eV": {"r²SCAN+rVV10": -0.1}}, {"quantity": "largest rise", "definition": "Each method's own largest rise from one state to a later one, between the reactants and the products, among the states that it calculated. In r²SCAN+rVV10 it's from the adsorbed complex to the products apart.", "eV": {"r²SCAN+rVV10": 1.49, "HSE06-D3(BJ)": 1.47, "rev-vdW-DF2": 1.35, "RPBE": 1.39}, "agreement": "The slab's 3 methods with dispersion span 0.14 eV, or 9% of r²SCAN+rVV10's value.", "zero_point_term_to_add_eV": {"r²SCAN+rVV10": -0.14}}, {"quantity": "adsorption energy", "definition": "The energy of the adsorbed complex less that of the reactants apart. It's negative where the gas binds, before it reacts. Only places near the reacting sites were searched.", "eV": {"r²SCAN+rVV10": -1.07, "HSE06-D3(BJ)": -1.19, "rev-vdW-DF2": -0.88, "RPBE": 0.19}, "agreement": "The slab's 3 methods with dispersion agree on the sign, and span 0.31 eV, or 29% of r²SCAN+rVV10's value. RPBE, without dispersion, has the opposite sign to r²SCAN+rVV10."}, {"quantity": "reaction energy", "definition": "The energy of the products apart less that of the reactants apart. It's negative where the step releases energy. The surface after was relaxed from this path's end, and may not be in its lowest form.", "eV": {"r²SCAN+rVV10": 0.42, "HSE06-D3(BJ)": 0.28, "rev-vdW-DF2": 0.47, "RPBE": 0.87}, "agreement": "The slab's 3 methods with dispersion agree on the sign, and span 0.19 eV, or 45% of r²SCAN+rVV10's value. RPBE, without dispersion, has the same sign as r²SCAN+rVV10."}, {"quantity": "reaction energy before anything leaves", "definition": "The energy of the path's end less that of the reactants apart.", "eV": {"r²SCAN+rVV10": -0.04, "HSE06-D3(BJ)": 0.03, "rev-vdW-DF2": 0.18, "RPBE": 1.3}, "agreement": "The slab's 3 methods with dispersion disagree on the sign, and span 0.22 eV. RPBE, without dispersion, has the opposite sign to r²SCAN+rVV10."}, {"quantity": "desorption energy of what leaves", "definition": "The energy of the products apart less that of the path's end. It includes the surface's relaxation afterwards, and no barrier to it was searched for.", "eV": {"r²SCAN+rVV10": 0.46, "HSE06-D3(BJ)": 0.26, "rev-vdW-DF2": 0.29, "RPBE": -0.43}, "agreement": "The slab's 3 methods with dispersion agree on the sign, and span 0.20 eV, or 43% of r²SCAN+rVV10's value. RPBE, without dispersion, has the opposite sign to r²SCAN+rVV10.", "zero_point_term_to_add_eV": {"r²SCAN+rVV10": -0.12}}], "rate_constants": {"about": "log₁₀ of rates in s⁻¹ over one saddle at one site, by harmonic transition-state theory. Each takes its method's energies, and r²SCAN+rVV10's quantum vibrations of the atoms that the zero-point terms cover, with those under 50 cm⁻¹ raised to that. The spread is that of the methods with dispersion. It isn't the whole error, since tunnelling, other paths, anharmonic motion and the other atoms' entropy are left out. None is given where a barrier is too low for the theory, or from a molecule that the method binds by under 3kT. They haven't been checked against measurements, and aren't rates of growth or etching.", "tables": [{"of": "From the adsorbed complex over the saddle. The molecule can desorb instead, so this doesn't rank gases by how readily they react. The products lie above this saddle, so the whole step can be far slower.", "rates": [{"celsius": 100, "log10_per_second": {"r²SCAN+rVV10": -0.8, "HSE06-D3(BJ)": -3.2, "rev-vdW-DF2": -1.1, "RPBE": null}, "spread_in_decades": 2.4}, {"celsius": 200, "log10_per_second": {"r²SCAN+rVV10": 2.1, "HSE06-D3(BJ)": 0.2, "rev-vdW-DF2": 1.9, "RPBE": null}, "spread_in_decades": 1.9}, {"celsius": 300, "log10_per_second": {"r²SCAN+rVV10": 4.0, "HSE06-D3(BJ)": 2.4, "rev-vdW-DF2": 3.8, "RPBE": null}, "spread_in_decades": 1.6}, {"celsius": 400, "log10_per_second": {"r²SCAN+rVV10": 5.3, "HSE06-D3(BJ)": 4.0, "rev-vdW-DF2": 5.2, "RPBE": null}, "spread_in_decades": 1.3}]}]}, "notes": ["A separate search over sites and conformers found no product of this equation alone that lies more than 0.05 eV below this path's."], "states": {"about": "All of these are r²SCAN+rVV10's, unless a key names another method. An atom's number is its place in the cell, and a bonded neighbour is any atom within about 1.3 times the sum of the covalent radii, which at a saddle can be a mere contact. Energies count from the surface before the step, with any arriving gas far away. An imaginary wavenumber is from DFT's curvature along a direction that the optimiser's model gave, so its size is a lower limit. Stiff vibrations are the harmonic ones above 1300 cm⁻¹, of the atoms around the reacting bonds alone. A slab's gap and edges are those of the whole thin slab at its k-points, surface states and underside included, so they aren't the material's own. Those points omit Γ, so they can overstate even the slab's gap, and serve only to compare states. Where a molecule has no bound empty level, its LUMO is a state of its box. The dipole is the whole cell's, and is positive where its positive end is on top.", "in_order": [{"state": "the surface before the step", "is": "a minimum", "lengths_Å": {"Ti108–O119": 1.75}, "stiff_vibrations_per_cm": [3107], "bonded_neighbours_Å": {"Ti108": "O119 1.75, O112 1.81, O96 1.97, O97 1.99, O90 2.03", "O119": "H122 0.99, Ti108 1.75"}, "bader_charges_e": {"Ti108": 2.31, "O119": -1.13}, "gap_eV": {"r²SCAN+rVV10": 3.1, "HSE06-D3(BJ)": 4.25}, "band_edges_from_the_vacuum_eV": {"r²SCAN+rVV10": {"highest_filled": -8.0, "lowest_empty": -4.9}, "HSE06-D3(BJ)": {"highest_filled": -8.79, "lowest_empty": -4.54}}, "dipole_e_Å": 0.01}, {"state": "the arriving gas", "is": "a molecule of C₆H₇N", "lengths_Å": {"N127–H134": 1.01}, "stiff_vibrations_per_cm": [1363, 1373, 1653, 3561, 3661], "bonded_neighbours_Å": {"N127": "H135 1.01, H134 1.01, C128 1.39", "H134": "N127 1.01"}, "bader_charges_e": {"N127": -1.15, "H134": 0.39}, "homo_lumo_gap_eV": {"r²SCAN+rVV10": 4.29, "HSE06-D3(BJ)": 5.05}}, {"state": "the adsorbed complex", "is": "a minimum off the path, the lowest that was found with the gas whole, which may lie at another site", "energy_eV": -1.07, "lengths_Å": {"N127–H134": 1.01, "N127–Ti100": 2.29, "C128–Ti100": 2.98}, "stiff_vibrations_per_cm": [1381, 1624, 3155, 3477, 3569], "bonded_neighbours_Å": {"Ti100": "O113 1.83, O109 1.87, O94 1.91, O91 1.95, O83 2.00, N127 2.29", "N127": "H134 1.01, H135 1.01, C128 1.43, Ti100 2.29", "C128": "C133 1.39, C129 1.39, N127 1.43", "H134": "N127 1.01"}, "bader_charges_e": {"Ti100": 2.34, "N127": -1.14, "C128": 0.29, "H134": 0.42, "sum over the atoms from the gas": 0.16}, "gap_eV": {"r²SCAN+rVV10": 1.98, "HSE06-D3(BJ)": 2.78}, "dipole_e_Å": 0.38, "other_bonds_since_the_reactants": "Ti100–N127 formed"}, {"state": "the path's start", "is": "a minimum", "energy_eV": -0.85, "lengths_Å": {"H134–O119": 2.48, "Ti108–N127": 2.25, "N127–H134": 1.02, "Ti108–O119": 2.02}, "other_bonds_since_the_reactants": "Ti104–O119 formed"}, {"state": "the saddle", "is": "a saddle", "energy_eV": 0.05, "lengths_Å": {"H134–O119": 1.14, "Ti108–N127": 2.04, "N127–H134": 1.37, "Ti108–O119": 2.46}, "angles_deg": {"N127–H134–O119": 152, "Ti108–O119–H134": 64, "H134–N127–Ti108": 78, "O119–Ti108–N127": 65}, "imaginary_wavenumber_per_cm": 625, "stiff_vibrations_per_cm": [1328, 1373, 1532, 1660, 3419, 3725], "bonded_neighbours_Å": {"Ti108": "O112 1.77, O96 1.90, O97 1.96, O90 2.03, O119 2.46, N127 2.04", "O119": "H122 0.97, H134 1.14, Ti104 2.13, Ti108 2.46", "N127": "H135 1.02, C128 1.41, Ti108 2.04", "H134": "O119 1.14"}, "bader_charges_e": {"Ti108": 2.3, "O119": -1.23, "N127": -1.29, "H134": 0.58}, "gap_eV": {"r²SCAN+rVV10": 1.33, "HSE06-D3(BJ)": 2.14}, "dipole_e_Å": 0.35, "other_bonds_since_the_reactants": "Ti104–O119 formed"}, {"state": "the path's end", "is": "a minimum", "energy_eV": -0.04, "lengths_Å": {"H134–O119": 0.98, "Ti108–N127": 1.95, "N127–H134": 2.09, "Ti108–O119": 2.34}, "stiff_vibrations_per_cm": [1334, 1406, 1610, 3407, 3458, 3685], "bonded_neighbours_Å": {"Ti108": "O112 1.80, O96 1.90, O97 1.99, O90 2.13, O119 2.34, N127 1.95", "O119": "H122 0.97, H134 0.98, Ti104 2.29, Ti108 2.34", "N127": "H135 1.02, C128 1.38, Ti108 1.95", "H134": "O119 0.98"}, "bader_charges_e": {"Ti108": 2.28, "O119": -1.23, "N127": -1.27, "H134": 0.64}, "gap_eV": {"r²SCAN+rVV10": 0.94, "HSE06-D3(BJ)": 1.67}, "dipole_e_Å": 0.31, "other_bonds_since_the_reactants": "Ti104–O119 formed"}, {"state": "the surface after the step", "is": "a minimum", "lengths_Å": {"Ti108–N127": 1.9}, "stiff_vibrations_per_cm": [1326, 1418, 3477], "bonded_neighbours_Å": {"Ti108": "O112 1.79, O96 1.93, O97 1.97, O90 2.08, N127 1.90", "N127": "H135 1.02, C128 1.38, Ti108 1.90"}, "bader_charges_e": {"Ti108": 2.25, "N127": -1.26}, "gap_eV": {"r²SCAN+rVV10": 0.98, "HSE06-D3(BJ)": 1.71}, "band_edges_from_the_vacuum_eV": {"r²SCAN+rVV10": {"highest_filled": -5.56, "lowest_empty": -4.58}, "HSE06-D3(BJ)": {"highest_filled": -5.96, "lowest_empty": -4.24}}, "dipole_e_Å": 0.23}, {"state": "the leaving gas", "is": "a molecule of H₂O", "lengths_Å": {"H134–O119": 0.96}, "stiff_vibrations_per_cm": [1642, 3811, 3914], "bonded_neighbours_Å": {"O119": "H134 0.96, H122 0.96", "H134": "O119 0.96"}, "bader_charges_e": {"O119": -1.14, "H134": 0.57}, "homo_lumo_gap_eV": {"r²SCAN+rVV10": 7.22, "HSE06-D3(BJ)": 7.97}}]}, "structures": {"about": "Positions in Å of the reacting groups and the atoms that hold them, with the vacuum along +z. The slab is periodic in its plane, so two bonded atoms may be printed a cell apart. The minima and saddles are r²SCAN+rVV10's.", "the path's start": "O90 7.54 5.72 13.50; O96 9.43 5.71 15.06; O97 5.63 5.81 15.09; Ti104 7.58 1.57 15.65; Ti108 7.56 5.82 15.46; O112 7.53 7.63 15.95; O119 7.29 3.83 15.68; H122 6.33 3.76 15.72; N127 8.20 5.53 17.60; C128 7.06 5.62 18.47; C129 6.43 4.46 18.89; C130 5.29 4.56 19.69; C131 4.78 5.80 20.05; C132 5.42 6.96 19.61; C133 6.56 6.87 18.83; H134 8.62 4.60 17.63; H135 8.91 6.22 17.80; H136 6.81 3.49 18.58; H137 4.80 3.65 20.02; H138 3.89 5.87 20.67; H139 5.03 7.93 19.88; H140 7.06 7.77 18.47", "the saddle": "O90 7.54 5.75 13.49; O96 9.41 5.85 15.06; O97 5.68 5.81 15.12; Ti104 7.57 1.56 15.65; Ti108 7.58 6.11 15.49; O112 7.52 7.78 16.04; O119 7.29 3.66 15.55; H122 6.33 3.73 15.44; N127 7.87 5.24 17.32; C128 7.15 5.43 18.51; C129 7.47 4.69 19.65; C130 6.72 4.84 20.81; C131 5.64 5.71 20.86; C132 5.33 6.46 19.73; C133 6.08 6.34 18.57; H134 7.50 4.16 16.55; H135 8.85 5.01 17.49; H136 8.29 3.99 19.61; H137 6.98 4.25 21.68; H138 5.06 5.81 21.76; H139 4.51 7.17 19.75; H140 5.87 6.97 17.71", "the path's end": "O90 7.54 5.72 13.49; O96 9.41 5.85 15.07; O97 5.67 5.81 15.11; Ti104 7.57 1.47 15.58; Ti108 7.59 6.07 15.58; O112 7.47 7.80 16.04; O119 7.31 3.74 15.45; H122 6.42 3.79 15.07; N127 7.80 5.45 17.42; C128 7.06 5.66 18.57; C129 7.33 4.94 19.74; C130 6.56 5.12 20.88; C131 5.49 6.02 20.88; C132 5.23 6.75 19.73; C133 5.99 6.59 18.59; H134 7.17 3.73 16.43; H135 8.58 4.82 17.58; H136 8.15 4.23 19.74; H137 6.79 4.54 21.77; H138 4.89 6.15 21.77; H139 4.41 7.46 19.72; H140 5.79 7.19 17.71"}, "notes_on_the_results": {"doubts": ["In the adsorbed complex, from which the barrier counts, the gas is bonded to Ti100 and not to the reacting site. It binds there by 1.07 eV in r²SCAN+rVV10, so much of that value may be its release, and not the reaction's own barrier."]}, "run_times": ["search for the step's paths with the learned potential PET-MAD and D3(BJ) (140 atoms): 5,764 s on 16 vCPUs (AMD EPYC).", "first guesses at the step's saddles with the learned potential PET-MAD and D3(BJ) (140 atoms): 848 s on 16 vCPUs (AMD EPYC).", "searches for saddles and their ends with a learned potential, and not DFT, 3 runs (140 atoms): 34 to 426 s each on one shared H100.", "turning groups about their bonds, with no energies: 2 s on 4 vCPUs (AMD EPYC).", "relaxations with a learned potential, and not DFT, 2 runs (137 to 140 atoms): 36 to 42 s each on one shared H100.", "checks of the proposed structures with the learned potential PET-MAD and D3(BJ), 2 runs (140 atoms): 153 to 453 s each on 8 vCPUs (AMD EPYC).", "r²SCAN+rVV10 relaxation in our DFT code, with the learned potential PET-MAD choosing the steps, 12 runs (126 to 140 atoms): 88 to 448 s each on 16 vCPUs (AMD EPYC).", "r²SCAN+rVV10 single point in our DFT code, with a search for lower electronic states, 15 runs (126 to 140 atoms): 220 to 887 s each on 16 vCPUs (AMD EPYC, Intel Xeon).", "r²SCAN+rVV10 relaxation of a molecule in our DFT code, with the learned potential PET-MAD choosing the steps, 2 runs (3 to 14 atoms): 38 to 47 s each on 8 vCPUs (AMD EPYC, Intel Xeon).", "r²SCAN+rVV10 single point of a molecule in our DFT code, with a search for lower electronic states, 2 runs (3 to 14 atoms): 17 to 66 s each on 8 vCPUs (AMD EPYC).", "r²SCAN+rVV10 search for saddles and their ends in our DFT code, with the learned potential PET-MAD choosing the steps (140 atoms): 3,125 s on 16 vCPUs (AMD EPYC).", "search for the lowest product with the learned potential PET-MAD and D3(BJ) (140 atoms): 585 s on 16 vCPUs (Intel Xeon).", "rev-vdW-DF2 single point of a molecule in our DFT code, with a search for lower electronic states, 2 runs (3 to 14 atoms): 30 to 34 s each on 8 vCPUs (AMD EPYC, Intel Xeon).", "RPBE single point of a molecule in our DFT code, with a search for lower electronic states, 2 runs (3 to 14 atoms): 15 to 19 s each on 8 vCPUs (AMD EPYC, Intel Xeon).", "HSE06-D3(BJ) single point of a molecule in our DFT code, with a search for lower electronic states, 2 runs (3 to 14 atoms): 28 to 44 s each on 8 vCPUs (AMD EPYC, Intel Xeon).", "rev-vdW-DF2 single point in our DFT code, with a search for lower electronic states (126 atoms): 188 s on 16 vCPUs (AMD EPYC).", "RPBE single point in our DFT code, with a search for lower electronic states (126 atoms): 149 s on 16 vCPUs (AMD EPYC).", "HSE06-D3(BJ) single point in our DFT code, with a search for lower electronic states (126 atoms): 33 s on one H200.", "rev-vdW-DF2 single points on 4 structures in our DFT code, with a search for lower electronic states (140 atoms): 1,283 s on 16 vCPUs (AMD EPYC).", "RPBE single points on 4 structures in our DFT code, with a search for lower electronic states (140 atoms): 771 s on 16 vCPUs (AMD EPYC).", "a run of our DFT code that needed more memory (137 atoms): 2,611 s on 16 vCPUs (Intel Xeon).", "HSE06-D3(BJ) single points on 4 structures in our DFT code, with a search for lower electronic states (140 atoms): 7,006 s on 32 vCPUs (AMD EPYC 9755).", "r²SCAN+rVV10 force constants by finite differences in our DFT code, 5 runs (126 to 140 atoms): 765 to 1,838 s each on 16 vCPUs (AMD EPYC).", "r²SCAN+rVV10 force constants by finite differences in our DFT code, 2 runs (3 to 14 atoms): 127 to 132 s each on 8 vCPUs (AMD EPYC, Intel Xeon)."]}